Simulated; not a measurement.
{"formula": "PuWO6", "space_group": "R-3", "property": "band gap", "method": {"name": "HSE06, without phonons or spin–orbit coupling", "program": "dft", "known_error": "We have no test on such magnets, and in our tests on four magnetic dioxides of actinides HSE06 missed the measured gap by 0.3 eV on average."}, "notes": ["Whether the gap is direct is judged in the zone of the magnetic cell, which is twice as large as the crystal's primitive cell and folds its bands.", "Spin–orbit coupling, which is left out, splits a partly filled f shell, and may change this gap markedly.", "The remaining notes are on the crystal's structure and ground state.", "A partly filled 5f shell has several states in r²SCAN, and a calculation can end in one that is up to 0.1 eV per atom above the lowest, with another gap and another ranking of the magnetic orders.", "r²SCAN puts the filled 5f levels of plutonium too high and the empty ones too low, so the real gap may be much wider than r²SCAN's, as it was by 1.5 to 2 eV in our tests of three dioxides.", "r²SCAN can choose the wrong magnetic order, or give one to a crystal that really has none."], "caution": "The crystal's structure or ground state is in some doubt; see the notes after the results.", "values": {"band_gap_eV": 2.05, "gap_type": "indirect", "least_direct_gap_eV": 2.2, "band_gap_with_spin_orbit_eV": null}, "structure": {"cell": {"a": 5.39, "c": 13.83}, "sites": [["Pu", "3a", 0, 0, 0], ["W", "3b", 0, 0, 0.5], ["O", "18f", 0.0119, 0.4259, 0.2463]], "relaxed_in": "r²SCAN", "starting_structure": "a calculated one from the Alexandria database"}, "ground_state": {"method": "r²SCAN", "program": "dft", "energy_above_hull_meV_per_atom": 168, "band_gap_eV": 0.7, "band_gap_with_spin_orbit_eV": 0.6, "magnetic_order": "antiferromagnetic"}, "notes_on_the_results": {"notes": ["HSE06 with spin–orbit coupling isn't set up here for magnets. The change that the coupling makes in r²SCAN would leave a gap of 1.96 eV, but what it does to this partly filled shell there needn't hold in HSE06.", "The remaining notes are on the crystal's structure and ground state.", "The ground state's moments on plutonium are the spins alone, without the orbital moments that spin–orbit coupling brings. The real moments on plutonium, and their order, may be quite different, or they may vanish.", "A distortion to a lower symmetry strains the crystal by up to 1.7% and shifts atoms by up to 0.10 Å, which is averaged out in the structure that is given."]}, "run_times": {"this_property": ["HSE06 single point with band energies, 2 runs (16 atoms, 32 k-points, bands at 1 k-point, spin-polarised): 5.2 to 6.9 min each on 16 vCPUs (Intel Xeon).", "PBEsol+U single point, 2 runs (16 atoms, 12 k-points, spin-polarised): 10 s each on 4 vCPUs (Intel Xeon).", "PBEsol+U search for the lowest filling of the orbitals (16 atoms, 12 k-points, spin-polarised, light settings): 45 s on 4 vCPUs (Intel Xeon).", "Together these used 3.3 vCPU-hours."]}}